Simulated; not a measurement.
{"formula": "LaAg", "space_group": "Pm-3m", "property": "the elastic constants, and the bulk, shear and Young's moduli", "method": {"name": "small strains, starting from the crystal as relaxed in vdW-DF-cx", "program": "VASP 6.6.1", "run_in": "vdW-DF-cx", "as_run": ["VASP strained the relaxed crystal, in vdW-DF-cx."], "in_general": "The cell is strained slightly along each independent direction, its atoms are relaxed, and the elastic constants are read from the stresses, in the ground state's own method and magnetic order. The moduli are Hill's means for a dense polycrystal at 0 K. They say how a perfect crystal gives at first, and nothing of when it yields or breaks. Our DFT code, VASP or ABINIT gives the forces and stresses, and our own scripts fit the constants to them. Outside our DFT code they also relax the atoms, and they correct VASP's stress for its cutoff."}, "notes": ["VASP strained the relaxed crystal, in vdW-DF-cx."], "caution": "Some of these results are doubtful; see the notes after them.", "values": {"bulk_modulus_in_GPa": 59, "shear_modulus_in_GPa": 16, "Young's_modulus_in_GPa": 43}, "structure": {"cell": {"a": 3.757}, "sites": [["La", "1a", 0, 0, 0], ["Ag", "1b", 0.5, 0.5, 0.5]], "relaxed_in": "vdW-DF-cx", "starting_structure": "a calculated one from the Materials Project"}, "notes_on_the_results": {"notes": ["Elastic constants in GPa (atoms relaxed under strains of about 2%): C₁₁ = 69.3, C₁₂ = 53.6, C₄₄ = 24.8.", "A polycrystal, by Hill's mean: bulk modulus 58.9 GPa, shear modulus 15.6 GPa, Young's modulus 43.1 GPa, Poisson's ratio 0.38. The crystal is so anisotropic that the mean is only a rough guide, since Reuss's and Voigt's bounds put the shear modulus between 13.3 and 18.0 GPa."]}, "run_times": {"this_calculation": ["The learned potential PET-OMat, finite-difference Hessian to precondition DFT's relaxation, 2 runs (2 atoms): 1 s each on 4 vCPUs (Intel Xeon).", "VASP, vdW-DF-cx relaxation in a fixed cell for the elastic constants, 2 runs (2 atoms, 22×22×22 k-mesh, 1 step): 3.8 to 6.0 min each on 16 vCPUs (Intel Xeon).", "Together these used 2.6 vCPU-hours."]}}